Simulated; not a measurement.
{"formula": "Ag2AuSbS4", "space_group": "Pmn2_1", "property": "band gap", "method": {"name": "HSE06, without phonons or spin–orbit coupling, but for the values that name the coupling", "program": "dft", "known_error": "In our tests on 80 compounds of Cu or Ag, HSE06 missed the measured gap by 0.35 eV on average, and was usually too narrow."}, "notes": ["HSE06's band edges were sought on its k-mesh, at points where the ground state's bands lie at or near their edges, and where its own levels pointed to a narrower gap. So a place that symmetry doesn't fix is usually taken from those bands, and is only rough.", "The change that spin–orbit coupling makes to the gap is from HSE06 made self-consistent with it.", "Coordinates of k are in the reciprocal axes of the conventional cell."], "caution": "The crystal's structure or ground state is in some doubt; see the notes after the results.", "structure": {"cell": {"a": 7.92, "b": 7.281, "c": 6.639}, "sites": [["Ag", "4b", 0.2748, 0.2136, 0], ["Au", "2a", 0, 0.794, -0.0907], ["Sb", "2a", 0, 0.3299, 0.5019], ["S", "2a", 0, 0.3578, 0.8514], ["S", "2a", 0, 0.6056, 0.3158], ["S", "4b", 0.2189, 0.13, 0.3688]], "relaxed_in": "r²SCAN", "starting_structure": "a calculated one from the Alexandria database"}, "values": {"band_gap_eV": 1.49, "gap_type": "indirect", "valence_top_at": "near k = (0, 0.49, 0.41)", "conduction_bottom_at": "Γ", "least_direct_gap_eV": 1.52, "least_direct_gap_at": "Γ", "band_gap_with_spin_orbit_eV": 1.49, "least_direct_gap_with_spin_orbit_eV": 1.52}, "ground_state": {"method": "r²SCAN", "program": "dft", "energy_above_hull_meV_per_atom": 85, "band_gap_eV": 0.85, "band_gap_with_spin_orbit_eV": 0.85, "magnetic_order": "none"}, "notes_on_the_results": {"notes": ["The remaining notes are on the crystal's structure and ground state.", "The crystal's relaxation moved far from the starting structure."]}, "run_times": {"this_property": ["HSE06 single point with band energies, 2 runs (16 atoms): 26 s (3×3×3 k-mesh, bands at 1 k-point) and 50 s (54 k-points, bands at 8 k-points) on 16 vCPUs (AMD EPYC).", "HSE06+SOC single point with band energies (16 atoms, 3×3×3 k-mesh, bands at 1 k-point): 2.2 min on 32 vCPUs (AMD EPYC).", "Together these used 90 vCPU-minutes."]}}